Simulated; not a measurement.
{"layers_of": "C2H5", "formula": "C2H5", "series": "Only the coverage changes.", "face": "D0₂₃-ZrAl₃(110)", "about": "Part of a network of reactions for the thermal atomic layer deposition of ZrAl3 on itself. The slab was cut from the crystal at rev-vdW-DF2's lattice (a = 4.007, c = 17.296 Å), and is 8.6 Å thick, with its lowest 57% of atoms held and Al outermost. In rev-vdW-DF2 it had the lowest surface energy of 26 endings of 5 low-index faces that aren't polar, each in its smallest cell, at chemical potentials midway between those of the film's equilibria with its two neighbouring solids. In rev-vdW-DF2's tests of this slab with Cl, CO and an adatom, a finer k-mesh than the energies' moved an energy of adsorption by up to 0.03 eV (1.9%), a wider cell (where the site was the same) by 0.01 eV (0.7%), and more held layers by 0.05 eV (3.6%), where the percentages are of those energies' mean size. The film is taken to be this form of the crystal, though it may grow in another, or be amorphous.", "method": "Plane-wave PAW DFT in our DFT code. rev-vdW-DF2 made the structures and vibrations, from starts that learned potentials proposed, and r²SCAN+rVV10, optB88-vdW and RPBE are single points on those structures. optB88-vdW is close kin to rev-vdW-DF2, so their agreement shows little. RPBE has no dispersion, so it binds large fragments too weakly, to the slab and to each other. A star marks what is adsorbed. Energies are electronic, with no zero-point energy unless they say so. PET-MAD ran with D3 dispersion. The slab is Al66Zr18, with its lowest 48 atoms held, in a cell of 1.47 nm² by 27.5 Å, with a dipole correction. Its k-mesh is 2×2 shifted for structures and 3×3 shifted for energies, which are extrapolated from a Gaussian smearing of 0.2 eV. Each energy had a search for lower electronic states. rev-vdW-DF2's also tested for a magnet, and the other methods have spin only where it found one. Each layer is the lowest that was found with every copy whole and touching the slab, and with no atom of the slab over about 1.8 Å from its site. It has to repeat with the cell, so an order that doesn't fit is missed. Copies may not come within bonding distance, of about 1.25 single bonds, except by metal, Si or B atoms, or as bare P. Nothing here tests a layer against breaking up, or against a compound of the film.", "known_errors": ["Against 9 binding energies of H, O and small molecules on Ru, Rh and Ir, derived from measurements, the mean absolute error was 0.33 eV (29% of the mean size) in rev-vdW-DF2, 0.49 (43%) in r²SCAN+rVV10, 0.33 (29%) in optB88-vdW and 0.29 (25%) in RPBE. In rev-vdW-DF2, all of them were too strong. RPBE's error is mostly that of NH₃ and two alkanes, which it binds too weakly or not at all. In rev-vdW-DF2, 7 differences between them of over 0.2 eV (0.61 on average) were 25% off, and 100% had the right sign. So rev-vdW-DF2 missed our pass mark (0.2 eV and 25%, with differences under 50% off and 85% right in sign). Trends between faces are barely tested. No measured case had a halogen, a precursor or a large ligand, or was on Mo or a compound.", "Against the 7 densest layers seen in vacuum on Ru and Rh, the mean absolute error was 0.10 of a layer (17% of the mean size) in rev-vdW-DF2, 0.14 (23%) in r²SCAN+rVV10, 0.10 (17%) in optB88-vdW and 0.08 (14%) in RPBE. Ours end where one more molecule binds by under 30 kT, partly at assumed temperatures, and Cl's and Br's were 56% and 31% too dense in rev-vdW-DF2, though slow sticking may limit the measured ones. Against 2 measured falls of binding with coverage on Ru, the mean absolute error was 0.18 eV (41% of the mean size) in rev-vdW-DF2, 0.15 (34%) in r²SCAN+rVV10, 0.18 (40%) in optB88-vdW and 0.07 (16%) in RPBE. So rev-vdW-DF2 met our pass mark (20% in the layers, and 0.2 eV and 50% in the falls). No measured case was of a large ligand, or on Mo or a compound.", "For 42 random fragments and faces, a search twice as long from another seed differed by 0.010 eV a copy on average over 216 counts (4% of their mean change with coverage), and 0.24 at worst, where no atom of the slab had moved by over 0.8 Å. Where one had, it was 0.037 eV a copy on average over 69 counts (11% of their mean change with coverage), and 0.23 at worst.", "In 54 random cases with no spin in the narrower cells, VASP's r²SCAN+rVV10 gave the changes in a copy's mean energy with coverage within 0.011 eV of this program's on average (2.4% of their mean size), and 0.05 eV at worst."], "search": "At each count the learned potential PET-MAD began 64 to 128 relaxations, of ordered and random arrangements and of changes to the lowest. Another learned potential also ranked the lowest, with short anneals. DFT relaxed up to 5 of each count, and a lower one may exist.", "reaction": "2 CH4(g) → C2H5* + 1.5 H2(g)", "how_to_read": "A further copy's energy is the mean for those added since the row before. Structures have z from the clean slab's highest atom, and leave out H. Distances between copies leave out H.", "clean_face_in_rev-vdW-DF2": {"sides_Å": [[12.13, 0.0], [-0.21, 12.12]], "repeats_of_its_smallest_cell": 3, "work_function_eV": 4.21, "highest_atoms_Å": "Zr 9.42 6.63 -1.50; Zr 5.44 2.59 -1.50; Zr 1.26 10.68 -1.50; Zr 10.65 1.44 -1.50; Zr 6.47 9.53 -1.50; Zr 2.50 5.49 -1.50; Al 0.51 3.47 -1.13; Al 8.45 11.56 -1.13; Al 4.48 7.51 -1.12; Al 7.44 4.61 -1.13; Al 3.46 0.57 -1.13; Al 11.41 8.65 -1.13; Al 4.97 5.06 0.00; Al 1.00 1.02 0.00; Al 8.94 9.10 0.00; Al 6.94 7.06 0.00; Al 2.97 3.02 0.00; Al 10.91 11.10 0.00; Al 12.02 6.06 -0.31; Al 8.05 2.02 -0.31; Al 3.87 10.10 -0.31; Al 10.03 4.04 -0.31; Al 5.85 12.12 -0.31; Al 1.88 8.08 -0.31"}, "layers": [{"copies": 1, "per_nm²": 0.7, "each_further_copy_eV": {"rev-vdW-DF2": 0.95, "r²SCAN+rVV10": 1.09, "optB88-vdW": 0.89, "RPBE": 1.47, "range": "0.58 eV, 53% of their mean size (0.20 eV without RPBE)", "signs": "agree"}, "in_rev-vdW-DF2": {"copies_by_their_bonds": {"C to 1 Al": 1}, "bonds_to_the_slab_Å": {"C–Al": "2.02"}, "mean_bader_charge_e": -0.71, "work_function_eV": 4.26, "largest_move_of_a_slab_atom_Å": 0.25, "structure_Å": "C -1.22 -1.32 2.22; C -0.37 -2.46 2.78"}}, {"copies": 3, "per_nm²": 2.0, "each_further_copy_eV": {"rev-vdW-DF2": 0.9, "r²SCAN+rVV10": 1.03, "optB88-vdW": 0.83, "RPBE": 1.42, "range": "0.59 eV, 56% of their mean size (0.20 eV without RPBE)", "signs": "agree"}, "mean_of_all_copies_eV": {"rev-vdW-DF2": 0.92, "r²SCAN+rVV10": 1.05, "optB88-vdW": 0.85, "RPBE": 1.43}, "in_rev-vdW-DF2": {"copies_by_their_bonds": {"C to 1 Al": 3}, "bonds_to_the_slab_Å": {"C–Al": "2.02 to 2.03"}, "to_the_nearest_other_copy_Å": "4.24 to 4.40", "mean_bader_charge_e": -0.7, "work_function_eV": 4.32, "largest_move_of_a_slab_atom_Å": 0.23, "structure_Å": "C 9.24 9.46 2.17; C 8.36 10.57 2.76; C 1.19 1.23 2.22; C 0.24 0.32 3.01; C 5.16 5.25 2.22; C 4.20 4.34 3.00"}}, {"copies": 6, "per_nm²": 4.1, "each_further_copy_eV": {"rev-vdW-DF2": 1.02, "r²SCAN+rVV10": 1.2, "optB88-vdW": 0.93, "RPBE": 1.64, "range": "0.71 eV, 59% of their mean size (0.27 eV without RPBE)", "signs": "agree"}, "mean_of_all_copies_eV": {"rev-vdW-DF2": 0.97, "r²SCAN+rVV10": 1.13, "optB88-vdW": 0.89, "RPBE": 1.54}, "in_rev-vdW-DF2": {"copies_by_their_bonds": {"C to 1 Al": 6}, "bonds_to_the_slab_Å": {"C–Al": "2.02"}, "to_the_nearest_other_copy_Å": "4.32 to 4.33", "mean_bader_charge_e": -0.69, "work_function_eV": 4.44, "largest_move_of_a_slab_atom_Å": 0.32, "structure_Å": "C 5.23 5.22 2.20; C 4.29 4.29 2.99; C 9.20 9.26 2.20; C 8.27 8.34 2.99; C 1.25 1.19 2.20; C 0.28 0.30 3.00; C 1.87 8.12 2.03; C 2.83 9.12 2.68; C 6.06 0.03 2.03; C 7.06 1.00 2.68; C 10.03 4.07 2.03; C 11.03 5.03 2.68"}}, {"copies": 7, "per_nm²": 4.8, "each_further_copy_eV": {"rev-vdW-DF2": 1.13, "r²SCAN+rVV10": 1.19, "optB88-vdW": 1.07, "RPBE": 2.16, "range": "1.09 eV, 79% of their mean size (0.12 eV without RPBE)", "signs": "agree"}, "mean_of_all_copies_eV": {"rev-vdW-DF2": 0.99, "r²SCAN+rVV10": 1.14, "optB88-vdW": 0.91, "RPBE": 1.62}, "in_rev-vdW-DF2": {"copies_by_their_bonds": {"C to 1 Al": 6, "C to 2 Al": 1}, "bonds_to_the_slab_Å": {"C–Al": "2.02 to 2.30"}, "to_the_nearest_other_copy_Å": "3.30 to 4.21", "mean_bader_charge_e": -0.71, "work_function_eV": 4.31, "largest_move_of_a_slab_atom_Å": 0.33, "structure_Å": "C 5.82 6.04 1.71; C 6.72 5.12 2.54; C 3.23 3.15 2.28; C 2.33 4.20 2.94; C 9.22 9.36 2.20; C 8.13 8.74 3.09; C 0.94 0.78 2.27; C -0.21 -0.08 2.80; C 6.04 0.02 2.04; C 7.21 0.75 2.71; C 1.83 8.27 2.01; C 2.94 9.12 2.64; C 10.25 3.97 2.03; C 10.64 5.29 2.70"}}, {"copies": 8, "per_nm²": 5.4, "each_further_copy_eV": {"rev-vdW-DF2": 1.54, "r²SCAN+rVV10": 1.71, "optB88-vdW": 1.42, "RPBE": 2.72, "range": "1.30 eV, 70% of their mean size (0.29 eV without RPBE)", "signs": "agree"}, "mean_of_all_copies_eV": {"rev-vdW-DF2": 1.06, "r²SCAN+rVV10": 1.21, "optB88-vdW": 0.98, "RPBE": 1.76}, "in_rev-vdW-DF2": {"copies_by_their_bonds": {"C to 1 Al": 8}, "bonds_to_the_slab_Å": {"C–Al": "2.02 to 2.04"}, "to_the_nearest_other_copy_Å": "3.25 to 3.64", "mean_bader_charge_e": -0.68, "work_function_eV": 4.42, "largest_move_of_a_slab_atom_Å": 0.31, "structure_Å": "C 5.73 11.59 1.92; C 4.64 12.24 2.76; C 10.38 4.47 1.97; C 11.61 5.29 2.35; C 0.82 0.82 2.28; C -0.04 -0.34 2.75; C 1.95 8.06 1.99; C 2.67 9.24 2.63; C 7.89 2.25 1.98; C 8.89 1.47 2.83; C 9.02 9.47 2.15; C 10.05 8.64 2.90; C 6.82 6.58 2.12; C 5.78 7.39 2.88; C 2.97 3.27 2.27; C 4.03 4.22 2.81"}}, {"copies": 9, "per_nm²": 6.1, "each_further_copy_eV": {"rev-vdW-DF2": 1.76, "r²SCAN+rVV10": 1.69, "optB88-vdW": 1.77, "RPBE": 2.93, "range": "1.24 eV, 61% of their mean size (0.08 eV without RPBE)", "signs": "agree"}, "mean_of_all_copies_eV": {"rev-vdW-DF2": 1.14, "r²SCAN+rVV10": 1.26, "optB88-vdW": 1.06, "RPBE": 1.89}, "in_rev-vdW-DF2": {"copies_by_their_bonds": {"C to 1 Al": 7, "C to 2 Al": 2}, "bonds_to_the_slab_Å": {"C–Al": "2.02 to 2.46"}, "to_the_nearest_other_copy_Å": "3.13 to 3.46", "mean_bader_charge_e": -0.72, "work_function_eV": 4.17, "largest_move_of_a_slab_atom_Å": 0.35, "structure_Å": "C 2.53 7.75 1.92; C 2.12 8.56 3.15; C 8.20 2.40 1.98; C 9.20 1.51 2.71; C 2.91 3.47 2.27; C 3.93 2.81 3.21; C 0.98 1.00 2.31; C 0.46 -0.19 3.12; C 9.87 10.06 1.62; C 10.67 9.10 2.51; C 6.14 5.46 1.81; C 5.38 5.88 3.07; C -0.14 5.75 2.01; C -1.36 5.06 2.61; C 6.43 8.55 1.39; C 7.17 8.60 2.74; C 5.64 12.00 1.98; C 4.42 11.25 2.53"}}, {"copies": 11, "per_nm²": 7.5, "mean_of_all_copies_eV": {"rev-vdW-DF2": 1.32, "r²SCAN+rVV10": 1.45, "optB88-vdW": 1.23, "RPBE": 2.14}, "in_rev-vdW-DF2": {"copies_by_their_bonds": {"C to 1 Al": 9, "C to 1 Al; H to 1 Zr": 1, "C to 2 Al": 1}, "bonds_to_the_slab_Å": {"C–Al": "2.00 to 2.20", "H–Zr": "2.33"}, "to_the_nearest_other_copy_Å": "3.20 to 3.43", "mean_bader_charge_e": -0.7, "work_function_eV": 4.32, "largest_move_of_a_slab_atom_Å": 1.17, "structure_Å": "C 6.40 8.50 1.52; C 6.87 9.12 2.86; C 2.67 8.16 1.85; C 2.08 8.81 3.10; C 7.76 2.21 1.92; C 8.40 1.20 2.87; C 2.59 3.23 2.17; C 3.32 2.71 3.40; C 1.27 0.32 2.01; C 0.42 0.63 3.24; C 9.82 10.35 1.63; C 10.64 9.73 2.76; C 5.47 5.07 2.03; C 4.78 5.74 3.22; C -0.13 6.46 1.95; C 0.65 5.87 3.12; C 10.78 3.40 1.84; C 10.41 3.71 3.29; C 8.54 6.32 2.57; C 7.97 6.05 3.97; C 5.13 12.23 1.89; C 4.20 11.17 2.44"}}, {"copies": 12, "per_nm²": 8.2, "mean_of_all_copies_eV": {"rev-vdW-DF2": 1.42, "r²SCAN+rVV10": 1.55, "optB88-vdW": 1.33, "RPBE": 2.28}, "in_rev-vdW-DF2": {"copies_by_their_bonds": {"C to 1 Al": 11, "C to 1 Al and 1 Zr; H to 1 Zr": 1}, "bonds_to_the_slab_Å": {"C–Al": "1.99 to 2.10", "C–Zr": "2.73", "H–Zr": "2.12"}, "to_the_nearest_other_copy_Å": "3.07 to 3.36", "mean_bader_charge_e": -0.7, "work_function_eV": 4.31, "largest_move_of_a_slab_atom_Å": 1.53, "structure_Å": "C 4.71 11.43 1.76; C 5.19 11.63 3.20; C 5.83 5.02 1.93; C 5.37 5.55 3.29; C 10.05 11.31 1.52; C 9.58 11.23 2.98; C 7.97 1.59 2.06; C 7.24 2.25 3.22; C 0.91 10.20 2.65; C 0.46 10.01 4.10; C 0.35 6.14 2.03; C 1.35 5.19 2.67; C 0.24 1.79 1.72; C 0.45 1.23 3.13; C 3.45 2.24 1.89; C 3.36 2.73 3.34; C 9.52 4.44 1.91; C 10.12 3.93 3.22; C 7.12 9.55 1.22; C 6.71 8.73 2.45; C 3.24 7.68 1.81; C 3.13 8.17 3.25; C 9.96 8.10 2.16; C 9.52 7.67 3.56"}}, {"copies": 13, "per_nm²": 8.8, "mean_of_all_copies_eV": {"rev-vdW-DF2": 1.6, "r²SCAN+rVV10": 1.73, "optB88-vdW": 1.51, "RPBE": 2.5}, "in_rev-vdW-DF2": {"copies_by_their_bonds": {"C to 1 Al": 10, "C to 2 Al; H to 1 Al": 1, "C to 2 Al and 1 Zr; H to 1 Zr": 1, "C to 1 Al and 1 Zr; H to 1 Zr": 1}, "bonds_to_the_slab_Å": {"C–Al": "1.99 to 2.52", "C–Zr": "2.73 to 2.82", "H–Al": "2.03", "H–Zr": "2.24"}, "to_the_nearest_other_copy_Å": "3.04 to 3.24", "mean_bader_charge_e": -0.74, "work_function_eV": 4.21, "largest_move_of_a_slab_atom_Å": 1.65, "structure_Å": "C 5.40 12.07 2.01; C 6.08 11.66 3.33; C 6.14 5.34 1.66; C 5.58 5.56 3.07; C 10.57 5.34 0.60; C 9.64 5.33 1.82; C 10.08 11.67 1.62; C 9.84 11.73 3.13; C 8.06 1.98 1.97; C 7.17 2.63 3.01; C 0.60 9.86 2.57; C 0.38 10.14 4.06; C 0.98 6.10 2.57; C 0.57 5.65 3.97; C 1.26 0.81 2.08; C 2.61 0.21 2.40; C 2.93 3.54 2.32; C 3.33 2.93 3.66; C 11.17 2.90 2.82; C 10.35 3.16 4.10; C 7.18 9.46 1.28; C 6.65 8.42 2.27; C 3.35 8.18 1.74; C 3.23 8.49 3.23; C 9.92 8.36 2.31; C 9.40 8.06 3.72"}}, {"copies": 15, "per_nm²": 10.2, "mean_of_all_copies_eV": {"rev-vdW-DF2": 1.86, "r²SCAN+rVV10": 2.0, "optB88-vdW": 1.79, "RPBE": 2.86}, "in_rev-vdW-DF2": {"copies_by_their_bonds": {"C to 1 Al": 13, "C to 2 Al and 1 Zr; H to 1 Zr": 2}, "bonds_to_the_slab_Å": {"C–Al": "1.98 to 2.47", "C–Zr": "2.55 to 2.83", "H–Zr": "2.13 to 2.29"}, "to_the_nearest_other_copy_Å": "2.93 to 3.18", "mean_bader_charge_e": -0.73, "work_function_eV": 4.12, "largest_move_of_a_slab_atom_Å": 1.73, "structure_Å": "C 6.91 6.75 2.06; C 6.88 5.86 3.30; C 5.16 0.09 1.73; C 5.77 0.18 3.13; C 8.01 9.87 1.90; C 8.03 9.47 3.38; C 3.76 6.24 2.70; C 3.46 5.56 4.04; C 1.49 8.98 2.56; C 1.89 8.42 3.93; C 1.01 6.53 0.54; C 0.77 5.67 1.77; C 8.45 1.20 2.01; C 8.46 1.65 3.49; C 2.86 3.00 2.21; C 3.61 2.45 3.42; C 10.36 7.45 2.53; C 10.92 7.60 3.95; C 10.93 10.79 2.00; C 10.54 11.42 3.33; C 6.69 3.61 0.49; C 5.98 3.31 1.79; C -0.37 2.42 2.59; C 0.07 2.40 4.07; C 9.46 4.40 1.95; C 9.98 4.61 3.39; C 4.63 9.05 1.26; C 4.74 9.44 2.72; C 1.75 0.18 1.48; C 1.87 -0.05 2.99"}}], "denser_layers": "With 16 copies PET-MAD's relaxations left no such layer: two copies came within bonding distance (24 starts); one of the slab's atoms left its site (7 starts); a copy rose out of contact with the slab (1 start). DFT didn't try that count. So the last row is where the search ended, and a real layer may saturate before or after it.", "lower_structures": ["In rev-vdW-DF2, with 13 in the cell, a start in which one of the slab's atoms left its site ended 0.22 eV a cell lower, so that layer is at best metastable.", "In rev-vdW-DF2, with 15 in the cell, a start in which one of the slab's atoms left its site ended 1.36 eV a cell lower, so that layer is at best metastable."], "whether_the_methods_agree_on_further_copies": {"margin_eV": 0.05, "on_each_member's_sign": {"agree": 6, "disagree": 0}, "on_each_pair's_order": {"agree": 11, "disagree": 0, "too_close_to_tell": 4}}, "doubts": ["Some of these results are doubtful; see the notes after them."], "notes_on_the_results": {"doubts": ["With 11, 12, 13, 15 in the cell, atoms of the slab move by up to 1.7 Å, which the listed structures don't show. So those energies include a lifting of atoms or a rebuilding of the face, which wasn't searched for itself. They can lie several eV a cell above the lowest, so no further copy's energy is listed between such a row and the next."]}, "run_times": ["a search for a fragment's layers with the learned potential PET-MAD (210 atoms): 11,727 s on 16 vCPUs (AMD EPYC).", "anneals by molecular dynamics, and relaxations with a learned potential, and not DFT, 10 runs (91 to 189 atoms): 41 to 166 s each on one shared H100.", "relaxations with a learned potential, and not DFT, 10 runs (91 to 189 atoms): 1 to 5 s each on one shared H100.", "rev-vdW-DF2 relaxation of a slab in our DFT code, 43 runs (84 to 189 atoms): 34 to 1,745 s each on 16 vCPUs (AMD EPYC, Intel Xeon).", "rev-vdW-DF2 single point on a slab in our DFT code, with a search for lower electronic states, 12 runs (84 to 189 atoms): 20 to 958 s each on 16 vCPUs (AMD EPYC, Intel Xeon).", "r²SCAN+rVV10 single point on a slab in our DFT code, with a search for lower electronic states, 11 runs (84 to 189 atoms): 109 to 293 s each on 16 vCPUs (AMD EPYC, Intel Xeon).", "optB88-vdW single point on a slab in our DFT code, with a search for lower electronic states, 11 runs (84 to 189 atoms): 41 to 159 s each on 16 vCPUs (AMD EPYC, Intel Xeon).", "RPBE single point on a slab in our DFT code, with a search for lower electronic states, 11 runs (84 to 189 atoms): 30 to 108 s each on 16 vCPUs (AMD EPYC, Intel Xeon)."]}